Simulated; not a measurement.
{"formula": "Be2(BO3)(OH)", "space_group": "Pbca", "property": "infrared spectrum", "method": {"name": "r²SCAN, from the harmonic vibrations at Γ and the Born charges", "program": "dft", "known_error": "In our tests of r²SCAN on 200 measured infrared and Raman lines of 41 crystals, half of the frequencies were within 1.6% and nine in ten within 7%, soft ones worst, but no intensity was compared with a measurement."}, "notes": ["By symmetry, the optical modes are 24Ag + 24B1g + 24B2g + 24B3g, seen in Raman spectra alone; 23B1u + 23B2u + 23B3u, seen in infrared spectra alone; and 24Au, seen in neither.", "Only a few kinds of bond are examined in naming a mode's motion, so it may also stretch others.", "The lines are at their harmonic, transverse frequencies. Stability away from Γ wasn't calculated. Intensities are areas, averaged over directions and for a mole of the formula as it's written. A relative one has the largest as 100, and is null where symmetry forbids the line. Brackets give the direction of the field that is absorbed. Only the main shares of the kinetic energy are given.", "Harmonic stretches of bonds to H lie several per cent above the real ones.", "The remaining notes are on the crystal's structure and ground state.", "The gap in r²SCAN is typically 20 to 30% too narrow, by our tests."], "caution": "Some of these results are doubtful; see the notes after them.", "values": {"infrared_active_lines": 69, "strongest_line_cm-1": 764, "its_intensity_km_per_mol": 1033, "total_intensity_km_per_mol": 6586, "highest_polar_longitudinal_frequency_cm-1": 3600, "lines": [{"frequency_cm-1": 89, "symmetry": "Ag", "relative_intensity": null, "raman_active": true, "kinetic_energy": "O 73%", "motion": "shifts BO₃ groups"}, {"frequency_cm-1": 103, "symmetry": "B2g", "relative_intensity": null, "raman_active": true, "kinetic_energy": "O 76%, Be 17%"}, {"frequency_cm-1": 110, "symmetry": "B1g", "relative_intensity": null, "raman_active": true, "kinetic_energy": "O 78%, Be 16%"}, {"frequency_cm-1": 128, "symmetry": "B3g", "relative_intensity": null, "raman_active": true, "kinetic_energy": "O 75%", "motion": "shifts BO₃ groups"}, {"frequency_cm-1": 140, "symmetry": "B2g", "relative_intensity": null, "raman_active": true, "kinetic_energy": "O 74%", "motion": "shifts BO₃ groups"}, {"frequency_cm-1": 155, "symmetry": "B1u (∥ c)", "relative_intensity": 0, "raman_active": false, "kinetic_energy": "O 76%"}, {"frequency_cm-1": 156, "symmetry": "B1g", "relative_intensity": null, "raman_active": true, "kinetic_energy": "O 74%"}, {"frequency_cm-1": 157, "symmetry": "B2u (∥ b)", "relative_intensity": 0, "raman_active": false, "kinetic_energy": "O 89%"}, {"frequency_cm-1": 161, "symmetry": "Ag", "relative_intensity": null, "raman_active": true, "kinetic_energy": "O 71%, Be 16%"}, {"frequency_cm-1": 169, "symmetry": "Au", "relative_intensity": null, "raman_active": false, "kinetic_energy": "O 75%", "motion": "shifts BO₃ groups"}, {"frequency_cm-1": 178, "symmetry": "B1u (∥ c)", "relative_intensity": 0, "raman_active": false, "kinetic_energy": "O 88%", "motion": "turns BO₃ groups"}, {"frequency_cm-1": 179, "symmetry": "B3u (∥ a)", "relative_intensity": 0, "raman_active": false, "kinetic_energy": "O 89%"}, {"frequency_cm-1": 179, "symmetry": "Ag", "relative_intensity": null, "raman_active": true, "kinetic_energy": "O 87%", "motion": "shifts OH groups"}, {"frequency_cm-1": 182, "symmetry": "Au", "relative_intensity": null, "raman_active": false, "kinetic_energy": "O 73%", "motion": "shifts BO₃ groups"}, {"frequency_cm-1": 183, "symmetry": "B3g", "relative_intensity": null, "raman_active": true, "kinetic_energy": "O 80%", "motion": "shifts BO₃ groups"}, {"frequency_cm-1": 187, "symmetry": "B1g", "relative_intensity": null, "raman_active": true, "kinetic_energy": "O 74%", "motion": "shifts BO₃ groups"}, {"frequency_cm-1": 197, "symmetry": "B2u (∥ b)", "relative_intensity": 0, "raman_active": false, "kinetic_energy": "O 75%, Be 17%"}, {"frequency_cm-1": 214, "symmetry": "Au", "relative_intensity": null, "raman_active": false, "kinetic_energy": "O 87%"}, {"frequency_cm-1": 218, "symmetry": "B2u (∥ b)", "relative_intensity": 0, "raman_active": false, "kinetic_energy": "O 80%"}, {"frequency_cm-1": 226, "symmetry": "B3g", "relative_intensity": null, "raman_active": true, "kinetic_energy": "O 83%"}, {"frequency_cm-1": 230, "symmetry": "B3u (∥ a)", "relative_intensity": 0, "raman_active": false, "kinetic_energy": "O 91%"}, {"frequency_cm-1": 251, "symmetry": "B1u (∥ c)", "relative_intensity": 0, "raman_active": false, "kinetic_energy": "O 91%"}, {"frequency_cm-1": 252, "symmetry": "Au", "relative_intensity": null, "raman_active": false, "kinetic_energy": "O 86%"}, {"frequency_cm-1": 254, "symmetry": "B2g", "relative_intensity": null, "raman_active": true, "kinetic_energy": "O 81%"}, {"frequency_cm-1": 263, "symmetry": "B3g", "relative_intensity": null, "raman_active": true, "kinetic_energy": "O 81%"}, {"frequency_cm-1": 269, "symmetry": "B1g", "relative_intensity": null, "raman_active": true, "kinetic_energy": "O 85%"}, {"frequency_cm-1": 272, "symmetry": "Ag", "relative_intensity": null, "raman_active": true, "kinetic_energy": "O 90%", "motion": "turns BO₃ groups"}, {"frequency_cm-1": 276, "symmetry": "B3u (∥ a)", "relative_intensity": 0, "raman_active": false, "kinetic_energy": "O 77%, B 17%", "motion": "shifts BO₃ groups"}, {"frequency_cm-1": 282, "symmetry": "B2g", "relative_intensity": null, "raman_active": true, "kinetic_energy": "O 82%"}, {"frequency_cm-1": 285, "symmetry": "B3u (∥ a)", "relative_intensity": 1, "raman_active": false, "kinetic_energy": "O 90%", "motion": "shifts OH groups"}, {"frequency_cm-1": 293, "symmetry": "Ag", "relative_intensity": null, "raman_active": true, "kinetic_energy": "O 81%"}, {"frequency_cm-1": 306, "symmetry": "B3g", "relative_intensity": null, "raman_active": true, "kinetic_energy": "O 89%"}, {"frequency_cm-1": 312, "symmetry": "B1g", "relative_intensity": null, "raman_active": true, "kinetic_energy": "O 80%"}, {"frequency_cm-1": 313, "symmetry": "Au", "relative_intensity": null, "raman_active": false, "kinetic_energy": "O 86%", "motion": "turns BO₃ groups"}, {"frequency_cm-1": 315, "symmetry": "B2u (∥ b)", "relative_intensity": 0, "raman_active": false, "kinetic_energy": "O 92%"}, {"frequency_cm-1": 321, "symmetry": "B2g", "relative_intensity": null, "raman_active": true, "kinetic_energy": "O 86%"}, {"frequency_cm-1": 325, "symmetry": "Ag", "relative_intensity": null, "raman_active": true, "kinetic_energy": "O 87%"}, {"frequency_cm-1": 328, "symmetry": "B1u (∥ c)", "relative_intensity": 0, "raman_active": false, "kinetic_energy": "O 71%, B 19%", "motion": "shifts BO₃ groups"}, {"frequency_cm-1": 334, "symmetry": "B1g", "relative_intensity": null, "raman_active": true, "kinetic_energy": "O 92%", "motion": "turns BO₃ groups"}, {"frequency_cm-1": 338, "symmetry": "Au", "relative_intensity": null, "raman_active": false, "kinetic_energy": "O 87%"}, {"frequency_cm-1": 344, "symmetry": "B2g", "relative_intensity": null, "raman_active": true, "kinetic_energy": "O 88%"}, {"frequency_cm-1": 354, "symmetry": "B2u (∥ b)", "relative_intensity": 0, "raman_active": false, "kinetic_energy": "O 80%"}, {"frequency_cm-1": 367, "symmetry": "B1u (∥ c)", "relative_intensity": 1, "raman_active": false, "kinetic_energy": "O 92%"}, {"frequency_cm-1": 368, "symmetry": "B3g", "relative_intensity": null, "raman_active": true, "kinetic_energy": "O 67%, Be 16%", "motion": "shifts BO₃ groups"}, {"frequency_cm-1": 371, "symmetry": "B3u (∥ a)", "relative_intensity": 0, "raman_active": false, "kinetic_energy": "O 70%, Be 23%"}, {"frequency_cm-1": 373, "symmetry": "B3g", "relative_intensity": null, "raman_active": true, "kinetic_energy": "O 81%"}, {"frequency_cm-1": 381, "symmetry": "B1g", "relative_intensity": null, "raman_active": true, "kinetic_energy": "O 79%"}, {"frequency_cm-1": 383, "symmetry": "B2g", "relative_intensity": null, "raman_active": true, "kinetic_energy": "O 79%"}, {"frequency_cm-1": 391, "symmetry": "B3u (∥ a)", "relative_intensity": 0, "raman_active": false, "kinetic_energy": "O 79%"}, {"frequency_cm-1": 407, "symmetry": "Ag", "relative_intensity": null, "raman_active": true, "kinetic_energy": "O 73%"}, {"frequency_cm-1": 407, "symmetry": "B2u (∥ b)", "relative_intensity": 1, "raman_active": false, "kinetic_energy": "O 84%"}, {"frequency_cm-1": 418, "symmetry": "Au", "relative_intensity": null, "raman_active": false, "kinetic_energy": "O 71%, Be 24%"}, {"frequency_cm-1": 425, "symmetry": "B1u (∥ c)", "relative_intensity": 0, "raman_active": false, "kinetic_energy": "O 81%"}, {"frequency_cm-1": 440, "symmetry": "Ag", "relative_intensity": null, "raman_active": true, "kinetic_energy": "O 70%"}, {"frequency_cm-1": 440, "symmetry": "B2g", "relative_intensity": null, "raman_active": true, "kinetic_energy": "O 64%, Be 29%"}, {"frequency_cm-1": 441, "symmetry": "B3g", "relative_intensity": null, "raman_active": true, "kinetic_energy": "O 83%"}, {"frequency_cm-1": 442, "symmetry": "B3u (∥ a)", "relative_intensity": 0, "raman_active": false, "kinetic_energy": "O 69%, Be 23%"}, {"frequency_cm-1": 447, "symmetry": "B1u (∥ c)", "relative_intensity": 2, "raman_active": false, "kinetic_energy": "O 77%, Be 18%"}, {"frequency_cm-1": 452, "symmetry": "B2u (∥ b)", "relative_intensity": 4, "raman_active": false, "kinetic_energy": "O 68%, Be 21%"}, {"frequency_cm-1": 459, "symmetry": "B1g", "relative_intensity": null, "raman_active": true, "kinetic_energy": "O 68%, Be 29%"}, {"frequency_cm-1": 462, "symmetry": "Au", "relative_intensity": null, "raman_active": false, "kinetic_energy": "O 75%"}, {"frequency_cm-1": 478, "symmetry": "B3u (∥ a)", "relative_intensity": 0, "raman_active": false, "kinetic_energy": "O 69%, B 16%", "motion": "shifts BO₃ groups"}, {"frequency_cm-1": 490, "symmetry": "Au", "relative_intensity": null, "raman_active": false, "kinetic_energy": "O 67%, Be 29%"}, {"frequency_cm-1": 509, "symmetry": "B2u (∥ b)", "relative_intensity": 0, "raman_active": false, "kinetic_energy": "O 58%, Be 28%"}, {"frequency_cm-1": 514, "symmetry": "B3u (∥ a)", "relative_intensity": 0, "raman_active": false, "kinetic_energy": "Be 53%, O 43%"}, {"frequency_cm-1": 515, "symmetry": "Ag", "relative_intensity": null, "raman_active": true, "kinetic_energy": "Be 48%, O 41%"}, {"frequency_cm-1": 537, "symmetry": "B1g", "relative_intensity": null, "raman_active": true, "kinetic_energy": "O 63%, Be 23%"}, {"frequency_cm-1": 537, "symmetry": "Ag", "relative_intensity": null, "raman_active": true, "kinetic_energy": "O 60%, Be 26%"}, {"frequency_cm-1": 558, "symmetry": "B3g", "relative_intensity": null, "raman_active": true, "kinetic_energy": "O 68%, Be 18%"}, {"frequency_cm-1": 573, "symmetry": "Au", "relative_intensity": null, "raman_active": false, "kinetic_energy": "Be 53%, O 37%"}, {"frequency_cm-1": 575, "symmetry": "B2g", "relative_intensity": null, "raman_active": true, "kinetic_energy": "O 90%", "motion": "turns BO₃ groups"}, {"frequency_cm-1": 581, "symmetry": "B3g", "relative_intensity": null, "raman_active": true, "kinetic_energy": "Be 50%, O 40%"}, {"frequency_cm-1": 587, "symmetry": "B1g", "relative_intensity": null, "raman_active": true, "kinetic_energy": "Be 54%, O 35%"}, {"frequency_cm-1": 587, "symmetry": "B2u (∥ b)", "relative_intensity": 0, "raman_active": false, "kinetic_energy": "Be 47%, H 25%, O 24%"}, {"frequency_cm-1": 595, "symmetry": "B1u (∥ c)", "relative_intensity": 0, "raman_active": false, "kinetic_energy": "Be 49%, O 46%"}, {"frequency_cm-1": 601, "symmetry": "B3u (∥ a)", "relative_intensity": 0, "raman_active": false, "kinetic_energy": "H 42%, Be 38%, O 17%"}, {"frequency_cm-1": 610, "symmetry": "B1u (∥ c)", "relative_intensity": 0, "raman_active": false, "kinetic_energy": "O 61%, B 24%"}, {"frequency_cm-1": 618, "symmetry": "B1g", "relative_intensity": null, "raman_active": true, "kinetic_energy": "H 64%, O 18%", "motion": "turns OH groups"}, {"frequency_cm-1": 619, "symmetry": "Ag", "relative_intensity": null, "raman_active": true, "kinetic_energy": "Be 53%, O 24%, H 19%"}, {"frequency_cm-1": 627, "symmetry": "B2u (∥ b)", "relative_intensity": 4, "raman_active": false, "kinetic_energy": "H 45%, O 35%, Be 17%"}, {"frequency_cm-1": 642, "symmetry": "B1g", "relative_intensity": null, "raman_active": true, "kinetic_energy": "O 50%, Be 46%", "motion": "stretches Be–O"}, {"frequency_cm-1": 647, "symmetry": "B2g", "relative_intensity": null, "raman_active": true, "kinetic_energy": "Be 59%, O 26%"}, {"frequency_cm-1": 647, "symmetry": "Ag", "relative_intensity": null, "raman_active": true, "kinetic_energy": "H 60%, O 22%, Be 16%", "motion": "turns OH groups"}, {"frequency_cm-1": 648, "symmetry": "Au", "relative_intensity": null, "raman_active": false, "kinetic_energy": "O 44%, Be 39%"}, {"frequency_cm-1": 656, "symmetry": "B3g", "relative_intensity": null, "raman_active": true, "kinetic_energy": "Be 58%, O 35%", "motion": "stretches Be–O"}, {"frequency_cm-1": 656, "symmetry": "B2g", "relative_intensity": null, "raman_active": true, "kinetic_energy": "Be 38%, B 31%, O 30%"}, {"frequency_cm-1": 657, "symmetry": "B1u (∥ c)", "relative_intensity": 2, "raman_active": false, "kinetic_energy": "Be 56%, O 32%"}, {"frequency_cm-1": 664, "symmetry": "B3u (∥ a)", "relative_intensity": 0, "raman_active": false, "kinetic_energy": "B 41%, Be 33%, O 20%"}, {"frequency_cm-1": 669, "symmetry": "B2u (∥ b)", "relative_intensity": 6, "raman_active": false, "kinetic_energy": "Be 53%, B 22%, O 20%", "motion": "stretches Be–O"}, {"frequency_cm-1": 683, "symmetry": "B3u (∥ a)", "relative_intensity": 2, "raman_active": false, "kinetic_energy": "Be 42%, H 34%, O 19%", "motion": "stretches Be–O"}, {"frequency_cm-1": 685, "symmetry": "Au", "relative_intensity": null, "raman_active": false, "kinetic_energy": "B 56%, Be 24%, O 15%", "motion": "bends BO₃ groups"}, {"frequency_cm-1": 690, "symmetry": "B1g", "relative_intensity": null, "raman_active": true, "kinetic_energy": "B 50%, Be 20%, O 19%", "motion": "bends BO₃ groups"}, {"frequency_cm-1": 692, "symmetry": "B3g", "relative_intensity": null, "raman_active": true, "kinetic_energy": "B 45%, Be 25%, O 24%", "motion": "bends BO₃ groups"}, {"frequency_cm-1": 695, "symmetry": "Ag", "relative_intensity": null, "raman_active": true, "kinetic_energy": "Be 46%, B 27%, O 25%", "motion": "stretches Be–O"}, {"frequency_cm-1": 695, "symmetry": "B2g", "relative_intensity": null, "raman_active": true, "kinetic_energy": "O 41%, B 28%, Be 27%"}, {"frequency_cm-1": 712, "symmetry": "B1u (∥ c)", "relative_intensity": 2, "raman_active": false, "kinetic_energy": "B 46%, O 44%", "motion": "bends BO₃ groups"}, {"frequency_cm-1": 713, "symmetry": "B2u (∥ b)", "relative_intensity": 4, "raman_active": false, "kinetic_energy": "O 36%, B 33%, Be 26%", "motion": "stretches Be–O"}, {"frequency_cm-1": 716, "symmetry": "B2g", "relative_intensity": null, "raman_active": true, "kinetic_energy": "Be 58%, O 38%", "motion": "stretches Be–O"}, {"frequency_cm-1": 717, "symmetry": "B1g", "relative_intensity": null, "raman_active": true, "kinetic_energy": "O 45%, Be 43%", "motion": "stretches Be–O"}, {"frequency_cm-1": 729, "symmetry": "B3u (∥ a)", "relative_intensity": 0, "raman_active": false, "kinetic_energy": "O 49%, B 29%, Be 21%", "motion": "bends BO₃ groups"}, {"frequency_cm-1": 730, "symmetry": "B2u (∥ b)", "relative_intensity": 10, "raman_active": false, "kinetic_energy": "O 66%, Be 19%"}, {"frequency_cm-1": 737, "symmetry": "Ag", "relative_intensity": null, "raman_active": true, "kinetic_energy": "O 48%, B 31%, Be 19%", "motion": "bends BO₃ groups"}, {"frequency_cm-1": 738, "symmetry": "B1u (∥ c)", "relative_intensity": 52, "raman_active": false, "kinetic_energy": "Be 63%, O 34%", "motion": "stretches Be–O"}, {"frequency_cm-1": 740, "symmetry": "Au", "relative_intensity": null, "raman_active": false, "kinetic_energy": "Be 50%, O 46%", "motion": "stretches Be–O"}, {"frequency_cm-1": 746, "symmetry": "B1u (∥ c)", "relative_intensity": 18, "raman_active": false, "kinetic_energy": "Be 59%, O 35%", "motion": "stretches Be–O"}, {"frequency_cm-1": 748, "symmetry": "B3g", "relative_intensity": null, "raman_active": true, "kinetic_energy": "Be 47%, O 46%", "motion": "stretches Be–O"}, {"frequency_cm-1": 749, "symmetry": "Ag", "relative_intensity": null, "raman_active": true, "kinetic_energy": "Be 51%, O 38%", "motion": "stretches Be–O"}, {"frequency_cm-1": 751, "symmetry": "B2u (∥ b)", "relative_intensity": 35, "raman_active": false, "kinetic_energy": "Be 56%, O 38%", "motion": "stretches Be–O"}, {"frequency_cm-1": 761, "symmetry": "Ag", "relative_intensity": null, "raman_active": true, "kinetic_energy": "Be 73%, O 24%", "motion": "stretches Be–O"}, {"frequency_cm-1": 761, "symmetry": "Au", "relative_intensity": null, "raman_active": false, "kinetic_energy": "Be 58%, O 34%", "motion": "stretches Be–O"}, {"frequency_cm-1": 763, "symmetry": "B3g", "relative_intensity": null, "raman_active": true, "kinetic_energy": "Be 59%, O 28%", "motion": "stretches Be–O"}, {"frequency_cm-1": 764, "symmetry": "B3u (∥ a)", "relative_intensity": 100, "raman_active": false, "kinetic_energy": "Be 77%, O 19%", "motion": "stretches Be–O"}, {"frequency_cm-1": 769, "symmetry": "B1u (∥ c)", "relative_intensity": 0, "raman_active": false, "kinetic_energy": "Be 73%, O 22%", "motion": "stretches Be–O"}, {"frequency_cm-1": 770, "symmetry": "B2g", "relative_intensity": null, "raman_active": true, "kinetic_energy": "Be 65%, O 32%", "motion": "stretches Be–O"}, {"frequency_cm-1": 770, "symmetry": "B1g", "relative_intensity": null, "raman_active": true, "kinetic_energy": "Be 66%, O 29%", "motion": "stretches Be–O"}, {"frequency_cm-1": 774, "symmetry": "B3g", "relative_intensity": null, "raman_active": true, "kinetic_energy": "Be 57%, O 30%", "motion": "stretches Be–O"}, {"frequency_cm-1": 779, "symmetry": "B2g", "relative_intensity": null, "raman_active": true, "kinetic_energy": "Be 60%, O 37%", "motion": "stretches Be–O"}, {"frequency_cm-1": 780, "symmetry": "B2u (∥ b)", "relative_intensity": 17, "raman_active": false, "kinetic_energy": "Be 68%, O 21%", "motion": "stretches Be–O"}, {"frequency_cm-1": 781, "symmetry": "Au", "relative_intensity": null, "raman_active": false, "kinetic_energy": "Be 70%, O 24%", "motion": "stretches Be–O"}, {"frequency_cm-1": 789, "symmetry": "B1u (∥ c)", "relative_intensity": 8, "raman_active": false, "kinetic_energy": "Be 74%, O 19%", "motion": "stretches Be–O"}, {"frequency_cm-1": 790, "symmetry": "B3g", "relative_intensity": null, "raman_active": true, "kinetic_energy": "Be 68%, O 28%", "motion": "stretches Be–O"}, {"frequency_cm-1": 800, "symmetry": "B3u (∥ a)", "relative_intensity": 5, "raman_active": false, "kinetic_energy": "O 50%, Be 43%", "motion": "stretches Be–O"}, {"frequency_cm-1": 808, "symmetry": "B2u (∥ b)", "relative_intensity": 22, "raman_active": false, "kinetic_energy": "Be 65%, O 33%", "motion": "stretches Be–O"}, {"frequency_cm-1": 810, "symmetry": "B2g", "relative_intensity": null, "raman_active": true, "kinetic_energy": "Be 57%, O 33%", "motion": "stretches Be–O"}, {"frequency_cm-1": 813, "symmetry": "B1u (∥ c)", "relative_intensity": 2, "raman_active": false, "kinetic_energy": "O 55%, Be 37%", "motion": "stretches Be–O"}, {"frequency_cm-1": 817, "symmetry": "B2g", "relative_intensity": null, "raman_active": true, "kinetic_energy": "O 50%, Be 38%", "motion": "stretches Be–O"}, {"frequency_cm-1": 818, "symmetry": "Ag", "relative_intensity": null, "raman_active": true, "kinetic_energy": "Be 66%, O 28%", "motion": "stretches Be–O"}, {"frequency_cm-1": 820, "symmetry": "B1g", "relative_intensity": null, "raman_active": true, "kinetic_energy": "O 49%, Be 48%", "motion": "stretches Be–O"}, {"frequency_cm-1": 822, "symmetry": "Au", "relative_intensity": null, "raman_active": false, "kinetic_energy": "O 62%, Be 25%", "motion": "bends BO₃ groups"}, {"frequency_cm-1": 825, "symmetry": "B2u (∥ b)", "relative_intensity": 7, "raman_active": false, "kinetic_energy": "O 49%, Be 48%", "motion": "stretches Be–O"}, {"frequency_cm-1": 826, "symmetry": "B1g", "relative_intensity": null, "raman_active": true, "kinetic_energy": "Be 50%, O 49%", "motion": "stretches Be–O"}, {"frequency_cm-1": 827, "symmetry": "B3u (∥ a)", "relative_intensity": 1, "raman_active": false, "kinetic_energy": "O 58%, Be 39%", "motion": "stretches Be–O"}, {"frequency_cm-1": 827, "symmetry": "Au", "relative_intensity": null, "raman_active": false, "kinetic_energy": "Be 75%, O 24%", "motion": "stretches Be–O"}, {"frequency_cm-1": 830, "symmetry": "Ag", "relative_intensity": null, "raman_active": true, "kinetic_energy": "O 54%, Be 44%", "motion": "stretches Be–O"}, {"frequency_cm-1": 830, "symmetry": "B3g", "relative_intensity": null, "raman_active": true, "kinetic_energy": "O 56%, Be 34%", "motion": "stretches Be–O"}, {"frequency_cm-1": 838, "symmetry": "B3u (∥ a)", "relative_intensity": 14, "raman_active": false, "kinetic_energy": "Be 64%, O 34%", "motion": "stretches Be–O"}, {"frequency_cm-1": 841, "symmetry": "Ag", "relative_intensity": null, "raman_active": true, "kinetic_energy": "Be 53%, O 46%", "motion": "stretches Be–O"}, {"frequency_cm-1": 851, "symmetry": "Au", "relative_intensity": null, "raman_active": false, "kinetic_energy": "Be 54%, O 43%", "motion": "stretches Be–O"}, {"frequency_cm-1": 855, "symmetry": "B3g", "relative_intensity": null, "raman_active": true, "kinetic_energy": "Be 44%, O 39%", "motion": "stretches Be–O"}, {"frequency_cm-1": 859, "symmetry": "B1g", "relative_intensity": null, "raman_active": true, "kinetic_energy": "Be 52%, O 32%", "motion": "stretches Be–O"}, {"frequency_cm-1": 868, "symmetry": "B1u (∥ c)", "relative_intensity": 25, "raman_active": false, "kinetic_energy": "O 57%, Be 36%", "motion": "stretches Be–O"}, {"frequency_cm-1": 881, "symmetry": "B2g", "relative_intensity": null, "raman_active": true, "kinetic_energy": "H 69%, O 15%", "motion": "turns OH groups"}, {"frequency_cm-1": 889, "symmetry": "Au", "relative_intensity": null, "raman_active": false, "kinetic_energy": "H 75%", "motion": "turns OH groups"}, {"frequency_cm-1": 889, "symmetry": "B1u (∥ c)", "relative_intensity": 2, "raman_active": false, "kinetic_energy": "H 77%", "motion": "turns OH groups"}, {"frequency_cm-1": 903, "symmetry": "B3g", "relative_intensity": null, "raman_active": true, "kinetic_energy": "H 61%, Be 20%, O 19%", "motion": "turns OH groups"}, {"frequency_cm-1": 913, "symmetry": "B2g", "relative_intensity": null, "raman_active": true, "kinetic_energy": "O 51%, Be 38%"}, {"frequency_cm-1": 924, "symmetry": "B3u (∥ a)", "relative_intensity": 0, "raman_active": false, "kinetic_energy": "Be 63%, O 30%", "motion": "stretches Be–O"}, {"frequency_cm-1": 924, "symmetry": "B1g", "relative_intensity": null, "raman_active": true, "kinetic_energy": "O 48%, Be 47%", "motion": "stretches Be–O"}, {"frequency_cm-1": 941, "symmetry": "B2u (∥ b)", "relative_intensity": 0, "raman_active": false, "kinetic_energy": "Be 53%, O 41%", "motion": "stretches Be–O"}, {"frequency_cm-1": 1000, "symmetry": "Ag", "relative_intensity": null, "raman_active": true, "kinetic_energy": "O 92%", "motion": "stretches B–O symmetrically"}, {"frequency_cm-1": 1001, "symmetry": "B3u (∥ a)", "relative_intensity": 0, "raman_active": false, "kinetic_energy": "O 88%", "motion": "stretches B–O symmetrically"}, {"frequency_cm-1": 1013, "symmetry": "Au", "relative_intensity": null, "raman_active": false, "kinetic_energy": "O 91%", "motion": "stretches B–O symmetrically"}, {"frequency_cm-1": 1024, "symmetry": "B3g", "relative_intensity": null, "raman_active": true, "kinetic_energy": "O 82%", "motion": "stretches B–O symmetrically"}, {"frequency_cm-1": 1028, "symmetry": "B2u (∥ b)", "relative_intensity": 0, "raman_active": false, "kinetic_energy": "O 77%, Be 16%", "motion": "stretches B–O symmetrically"}, {"frequency_cm-1": 1041, "symmetry": "B1u (∥ c)", "relative_intensity": 0, "raman_active": false, "kinetic_energy": "O 79%", "motion": "stretches B–O symmetrically"}, {"frequency_cm-1": 1052, "symmetry": "B1g", "relative_intensity": null, "raman_active": true, "kinetic_energy": "O 64%, Be 27%", "motion": "stretches B–O symmetrically"}, {"frequency_cm-1": 1069, "symmetry": "B2g", "relative_intensity": null, "raman_active": true, "kinetic_energy": "O 65%, Be 30%", "motion": "stretches B–O symmetrically"}, {"frequency_cm-1": 1163, "symmetry": "Au", "relative_intensity": null, "raman_active": false, "kinetic_energy": "H 87%", "motion": "turns OH groups"}, {"frequency_cm-1": 1167, "symmetry": "B2g", "relative_intensity": null, "raman_active": true, "kinetic_energy": "H 81%", "motion": "turns OH groups"}, {"frequency_cm-1": 1168, "symmetry": "Ag", "relative_intensity": null, "raman_active": true, "kinetic_energy": "H 86%", "motion": "turns OH groups"}, {"frequency_cm-1": 1177, "symmetry": "B2u (∥ b)", "relative_intensity": 20, "raman_active": false, "kinetic_energy": "H 81%", "motion": "turns OH groups"}, {"frequency_cm-1": 1181, "symmetry": "B3u (∥ a)", "relative_intensity": 0, "raman_active": false, "kinetic_energy": "H 81%", "motion": "turns OH groups"}, {"frequency_cm-1": 1197, "symmetry": "B1u (∥ c)", "relative_intensity": 12, "raman_active": false, "kinetic_energy": "H 76%", "motion": "turns OH groups"}, {"frequency_cm-1": 1198, "symmetry": "B1g", "relative_intensity": null, "raman_active": true, "kinetic_energy": "H 68%", "motion": "turns OH groups"}, {"frequency_cm-1": 1204, "symmetry": "B3g", "relative_intensity": null, "raman_active": true, "kinetic_energy": "H 80%", "motion": "turns OH groups"}, {"frequency_cm-1": 1307, "symmetry": "B1u (∥ c)", "relative_intensity": 56, "raman_active": false, "kinetic_energy": "B 72%, O 26%", "motion": "stretches B–O antisymmetrically"}, {"frequency_cm-1": 1309, "symmetry": "B3u (∥ a)", "relative_intensity": 98, "raman_active": false, "kinetic_energy": "B 73%, O 25%", "motion": "stretches B–O antisymmetrically"}, {"frequency_cm-1": 1311, "symmetry": "B2g", "relative_intensity": null, "raman_active": true, "kinetic_energy": "B 69%, O 25%", "motion": "stretches B–O antisymmetrically"}, {"frequency_cm-1": 1313, "symmetry": "Ag", "relative_intensity": null, "raman_active": true, "kinetic_energy": "B 74%, O 25%", "motion": "stretches B–O antisymmetrically"}, {"frequency_cm-1": 1324, "symmetry": "B2u (∥ b)", "relative_intensity": 0, "raman_active": false, "kinetic_energy": "B 73%, O 25%", "motion": "stretches B–O antisymmetrically"}, {"frequency_cm-1": 1324, "symmetry": "Au", "relative_intensity": null, "raman_active": false, "kinetic_energy": "B 73%, O 25%", "motion": "stretches B–O antisymmetrically"}, {"frequency_cm-1": 1333, "symmetry": "B3g", "relative_intensity": null, "raman_active": true, "kinetic_energy": "B 72%, O 23%", "motion": "stretches B–O antisymmetrically"}, {"frequency_cm-1": 1337, "symmetry": "B1g", "relative_intensity": null, "raman_active": true, "kinetic_energy": "B 71%, O 24%", "motion": "stretches B–O antisymmetrically"}, {"frequency_cm-1": 1348, "symmetry": "B1u (∥ c)", "relative_intensity": 0, "raman_active": false, "kinetic_energy": "B 71%, O 23%", "motion": "stretches B–O antisymmetrically"}, {"frequency_cm-1": 1354, "symmetry": "B2g", "relative_intensity": null, "raman_active": true, "kinetic_energy": "B 72%, O 25%", "motion": "stretches B–O antisymmetrically"}, {"frequency_cm-1": 1382, "symmetry": "B1g", "relative_intensity": null, "raman_active": true, "kinetic_energy": "B 64%, O 27%", "motion": "stretches B–O antisymmetrically"}, {"frequency_cm-1": 1382, "symmetry": "Au", "relative_intensity": null, "raman_active": false, "kinetic_energy": "B 69%, O 27%", "motion": "stretches B–O antisymmetrically"}, {"frequency_cm-1": 1386, "symmetry": "B3g", "relative_intensity": null, "raman_active": true, "kinetic_energy": "B 68%, O 29%", "motion": "stretches B–O antisymmetrically"}, {"frequency_cm-1": 1389, "symmetry": "Ag", "relative_intensity": null, "raman_active": true, "kinetic_energy": "B 70%, O 28%", "motion": "stretches B–O antisymmetrically"}, {"frequency_cm-1": 1405, "symmetry": "B2u (∥ b)", "relative_intensity": 29, "raman_active": false, "kinetic_energy": "B 68%, O 29%", "motion": "stretches B–O antisymmetrically"}, {"frequency_cm-1": 1437, "symmetry": "B3u (∥ a)", "relative_intensity": 0, "raman_active": false, "kinetic_energy": "B 67%, O 28%", "motion": "stretches B–O antisymmetrically"}, {"frequency_cm-1": 3512, "symmetry": "Ag", "relative_intensity": null, "raman_active": true, "kinetic_energy": "H 94%", "motion": "stretches O–H"}, {"frequency_cm-1": 3512, "symmetry": "B2u (∥ b)", "relative_intensity": 0, "raman_active": false, "kinetic_energy": "H 94%", "motion": "stretches O–H"}, {"frequency_cm-1": 3512, "symmetry": "B3u (∥ a)", "relative_intensity": 42, "raman_active": false, "kinetic_energy": "H 94%", "motion": "stretches O–H"}, {"frequency_cm-1": 3513, "symmetry": "B1g", "relative_intensity": null, "raman_active": true, "kinetic_energy": "H 94%", "motion": "stretches O–H"}, {"frequency_cm-1": 3587, "symmetry": "B2g", "relative_intensity": null, "raman_active": true, "kinetic_energy": "H 94%", "motion": "stretches O–H"}, {"frequency_cm-1": 3589, "symmetry": "B1u (∥ c)", "relative_intensity": 24, "raman_active": false, "kinetic_energy": "H 94%", "motion": "stretches O–H"}, {"frequency_cm-1": 3591, "symmetry": "Au", "relative_intensity": null, "raman_active": false, "kinetic_energy": "H 94%", "motion": "stretches O–H"}, {"frequency_cm-1": 3600, "symmetry": "B3g", "relative_intensity": null, "raman_active": true, "kinetic_energy": "H 94%", "motion": "stretches O–H"}]}, "structure": {"cell": {"a": 4.426, "b": 9.762, "c": 12.139}, "sites": [["Be", "8c", 0.2227, 0.2365, 0.068], ["Be", "8c", 0.24, 0.0015, 0.1889], ["H", "8c", 0.0396, 0.186, 0.7237], ["B", "8c", 0.2267, 0.1057, 0.3933], ["O", "8c", 0.0825, 0.6, 0.1026], ["O", "8c", 0.1173, 0.687, 0.4658], ["O", "8c", 0.1187, 0.5368, 0.3125], ["O", "8c", 0.2051, 0.1618, 0.6746]], "relaxed_in": "r²SCAN", "starting_structure": "a calculated one from the Materials Project"}, "ground_state": {"method": "r²SCAN", "program": "dft", "energy_above_hull_meV_per_atom": 0, "magnetic_order": "none"}, "notes_on_the_results": {"notes": ["The second strongest line, at 1309 cm⁻¹, is 98% as strong as the strongest, so a small error could make them change places.", "The Born charges, as means over directions and each element's atoms, are 1.85 for Be, 0.53 for H, 2.08 for B and −1.58 for O. A line's dipole needn't follow from the mean Born charges, since their principal values run from 0.84 to 2.74 for B and from −2.35 to −0.87 for O."]}, "run_times": {"this_property": ["r²SCAN DFPT Γ-point phonons, permittivity and Born charges with their ground state (64 atoms, 20 k-points, further k-points of its own for the field's response): 1.9 min on 16 vCPUs (AMD EPYC)."]}}